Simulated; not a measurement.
{"material": "amorphous Si₀.₇Al₀.₃O₁.₅₉N₀.₁₈ on GaN", "family": "amorphous insulators on GaN and silicon carbide", "design": {"channel": "GaN", "host": "Si", "guest": "Al", "share": 0.3, "nitrogen": 0.1}, "what": "one cell of amorphous Si₀.₇Al₀.₃O₁.₅₉N₀.₁₈", "formula": "Al13N7O69Si30", "method": "Quenched from the melt with the learned potential PET-MAD, which also gave the vibrations, and relaxed with its cell in r²SCAN (our DFT code). The gap with vibrations is from one snapshot, so its difference from the gap at rest is noisy. A gap is at Γ. It passes over one filled level for every 20 anions, and up to as many empty ones that are spread over fewer than ten atoms. The optical permittivity is from r²SCAN in VASP.", "check_against_measurements": {"summary": "Barriers for holes were compared with 18 photoemission values from three groups, mostly of simple oxides on GaN. A change of insulator within one group's values was 0.63 eV off, against 1.03 eV for predicting no change, but among the metal oxides alone it was hardly better than predicting no change. Barriers for electrons failed the same check (1.6 eV off, no better than no change), and oxynitrides, the interface's own dipole and the other properties are unchecked.", "properties": {"barrier for holes": {"bar": "missed, with an error in a change of 0.63 eV, where 0.5 was allowed and predicting no change gives 1.03", "least_change_taken_as_resolved": "0.65 eV"}}, "failed": {"barrier for electrons": "an error in a change of 1.63 eV, against a bar of 0.50 and 1.60 for predicting no change"}}, "known_limit": "Against 12 measured cases on GaN and SiC, ten of this method's conduction edges were within about 0.8 eV, as often high as low. MgO's was about 3 eV too low, and that of an oxide of Al and Ti 1.5 eV too high. So a change in the barrier for electrons between insulators was no better than predicting none.", "caveats": ["By our own rule, a cell is partly crystallised if its cations' strongest Bragg peak is over half a perfect crystal's. Glassy ones have 0.15 to 0.4 of it, and some lie between.", "The hybrid's gaps of these glasses can miss those of real films by about 2 eV either way. Silica's is 9.9 eV against a measured 8.9 (Afanas'ev and Stesmans, 2000), and MgO's barriers on GaN are 2.3 eV for holes and 0.1 for electrons, against a measured 1.2 and 2.8 (Supardan and colleagues, 2019)."], "quench_ps": 13.8, "partly_crystallised": false, "density_g_cm3": 2.378, "optical_permittivity_zz": 2.35, "gap_ev": {"r2scan": 4.011, "hse06": 5.098, "dielectric_dependent_pbe0": 7.528, "dielectric_dependent_pbe0_with_vibrations": 7.212}, "cations": {"Al": {"anions_around": 3.923, "median_bond_angstrom": 1.761}, "Si": {"anions_around": 3.933, "median_bond_angstrom": 1.625}}, "largest_force_left_ev_angstrom": 0.036, "structure_from_learned_potential": {"lattice_angstrom": [[11.859, 0.0, 0.0], [0.0, 11.859, 0.0], [0.0, 0.0, 11.859]], "sites_fractional": [["O", 0.6563, 0.2507, 0.5507], ["Si", 0.9493, 0.3351, 0.2377], ["Si", 0.9004, 0.7713, 0.6118], ["Al", 0.6797, 0.2187, 0.9102], ["Si", 0.5774, 0.9123, 0.3429], ["O", 0.6069, 0.8698, 0.9839], ["O", 0.9897, 0.6143, 0.9226], ["O", 0.7013, 0.4873, 0.0443], ["O", 0.7844, 0.7082, 0.6309], ["Si", 0.8062, 0.9517, 0.4574], ["O", 0.1344, 0.216, 0.8411], ["Si", 0.7345, 0.5769, 0.1461], ["O", 0.269, 0.1522, 0.0229], ["N", 0.4925, 0.4561, 0.1257], ["Si", 0.46, 0.2932, 0.8532], ["Si", 0.3276, 0.5567, 0.6162], ["O", 0.4986, 0.8212, 0.4086], ["Al", 0.7068, 0.8324, 0.0911], ["O", 0.4965, 0.9385, 0.8117], ["Si", 0.9826, 0.0786, 0.3034], ["O", 0.0879, 0.1004, 0.3867], ["O", 0.0315, 0.4655, 0.5157], ["O", 0.9761, 0.9485, 0.9136], ["O", 0.2973, 0.7515, 0.3723], ["O", 0.4202, 0.241, 0.4929], ["O", 0.3955, 0.6335, 0.5229], ["Si", 0.5859, 0.545, 0.3518], ["O", 0.3225, 0.4221, 0.576], ["Si", 0.4552, 0.3754, 0.2411], ["N", 0.1712, 0.496, 0.8608], ["O", 0.4618, 0.0429, 0.0548], ["O", 0.8751, 0.0299, 0.3684], ["Si", 0.2086, 0.3474, 0.1918], ["O", 0.5503, 0.7253, 0.8228], ["O", 0.5872, 0.891, 0.202], ["O", 0.5396, 0.0398, 0.3665], ["O", 0.8698, 0.5974, 0.1394], ["O", 0.1852, 0.8966, 0.0784], ["Al", 0.7046, 0.5872, 0.591], ["Si", 0.515, 0.0653, 0.7749], ["O", 0.7036, 0.8908, 0.7769], ["O", 0.0928, 0.032, 0.7289], ["Si", 0.202, 0.1679, 0.3544], ["Si", 0.294, 0.2921, 0.5413], ["Si", 0.5959, 0.8475, 0.8459], ["O", 0.8768, 0.2506, 0.5148], ["Al", 0.8893, 0.3986, 0.5014], ["Al", 0.363, 0.5499, 0.1473], ["Si", 0.5192, 0.5949, 0.7866], ["O", 0.4938, 0.3052, 0.7246], ["O", 0.0255, 0.9951, 0.203], ["O", 0.9988, 0.5118, 0.7238], ["O", 0.3086, 0.0897, 0.3644], ["Al", 0.5209, 0.2309, 0.6012], ["O", 0.0818, 0.3952, 0.2391], ["O", 0.43, 0.1439, 0.8598], ["Si", 0.9185, 0.302, 0.001], ["Al", 0.7475, 0.016, 0.719], ["O", 0.6475, 0.1104, 0.8099], ["O", 0.8765, 0.0646, 0.7618], ["O", 0.3008, 0.9652, 0.9131], ["O", 0.5307, 0.5257, 0.9056], ["Al", 0.1448, 0.2126, 0.9854], ["Al", 0.9208, 0.6754, 0.0298], ["O", 0.6257, 0.6008, 0.466], ["Si", 0.2556, 0.431, 0.9499], ["Si", 0.9753, 0.9735, 0.7763], ["N", 0.3784, 0.5874, 0.7486], ["O", 0.9666, 0.394, 0.913], ["O", 0.6055, 0.5539, 0.6942], ["O", 0.8876, 0.3634, 0.1225], ["O", 0.1897, 0.3539, 0.0491], ["O", 0.1311, 0.6006, 0.3554], ["Si", 0.767, 0.1801, 0.5382], ["O", 0.6934, 0.5307, 0.2674], ["Si", 0.2758, 0.8485, 0.9858], ["Al", 0.4965, 0.9049, 0.0841], ["N", 0.3147, 0.423, 0.2353], ["O", 0.343, 0.3434, 0.8939], ["O", 0.9869, 0.8121, 0.0859], ["O", 0.9476, 0.8557, 0.7134], ["O", 0.1922, 0.5887, 0.6209], ["Si", 0.8961, 0.8903, 0.0064], ["O", 0.7963, 0.4775, 0.5669], ["Al", 0.0612, 0.4801, 0.3685], ["Al", 0.2735, 0.6186, 0.8607], ["O", 0.5232, 0.4224, 0.353], ["Si", 0.0842, 0.8777, 0.1643], ["N", 0.2391, 0.2029, 0.6345], ["Si", 0.3606, 0.0723, 0.9725], ["O", 0.8057, 0.9489, 0.0879], ["O", 0.2336, 0.7514, 0.9034], ["O", 0.705, 0.8936, 0.3887], ["O", 0.5055, 0.09, 0.6458], ["Si", 0.4209, 0.7077, 0.4089], ["O", 0.2617, 0.6515, 0.1796], ["O", 0.8225, 0.7771, 0.9743], ["Si", 0.0299, 0.5031, 0.8574], ["O", 0.8114, 0.2391, 0.9498], ["O", 0.2116, 0.2866, 0.4283], ["O", 0.3884, 0.815, 0.0541], ["O", 0.4765, 0.6268, 0.3084], ["Si", 0.0588, 0.5656, 0.6142], ["O", 0.464, 0.2409, 0.2503], ["O", 0.0111, 0.2093, 0.0359], ["Al", 0.4424, 0.1476, 0.3607], ["O", 0.3205, 0.5419, 0.9984], ["O", 0.1119, 0.7975, 0.2673], ["Si", 0.5739, 0.4474, 0.0094], ["O", 0.8903, 0.8578, 0.5047], ["O", 0.1917, 0.2164, 0.2246], ["O", 0.9434, 0.2034, 0.262], ["Si", 0.1571, 0.1525, 0.7272], ["O", 0.9193, 0.4122, 0.3491], ["O", 0.675, 0.6974, 0.1295], ["Si", 0.2029, 0.6967, 0.2919], ["N", 0.5687, 0.3117, 0.9446], ["O", 0.0008, 0.6832, 0.5809], ["N", 0.7596, 0.0428, 0.5629]]}, "structure_after_r2scan": {"lattice_angstrom": [[12.191, -0.367, 0.234], [-0.367, 11.777, -0.253], [0.234, -0.253, 11.672]], "sites_fractional": [["O", 0.6536, 0.2387, 0.5406], ["Si", 0.9519, 0.3291, 0.2378], ["Si", 0.8955, 0.7672, 0.6123], ["Al", 0.679, 0.232, 0.9094], ["Si", 0.5713, 0.9311, 0.3515], ["O", 0.6051, 0.8736, 0.9924], ["O", 0.0185, 0.5807, 0.9553], ["O", 0.6943, 0.4993, 0.0387], ["O", 0.7852, 0.6975, 0.6446], ["Si", 0.8029, 0.9473, 0.462], ["O", 0.1505, 0.2112, 0.8484], ["Si", 0.7304, 0.5872, 0.1468], ["O", 0.2664, 0.1395, 0.0212], ["N", 0.4848, 0.4689, 0.1238], ["Si", 0.4633, 0.2911, 0.8508], ["Si", 0.3238, 0.5646, 0.6175], ["O", 0.4889, 0.8454, 0.4233], ["Al", 0.6922, 0.8491, 0.1093], ["O", 0.5123, 0.9381, 0.8128], ["Si", 0.9867, 0.0766, 0.3069], ["O", 0.0885, 0.1025, 0.3904], ["O", 0.0248, 0.4712, 0.5163], ["O", 0.9842, 0.9458, 0.9137], ["O", 0.2972, 0.7602, 0.376], ["O", 0.4227, 0.2433, 0.4892], ["O", 0.3891, 0.65, 0.5276], ["Si", 0.5776, 0.5608, 0.3573], ["O", 0.324, 0.4308, 0.5706], ["Si", 0.445, 0.3881, 0.2394], ["N", 0.1764, 0.4697, 0.8465], ["O", 0.4559, 0.0461, 0.0584], ["O", 0.8811, 0.0211, 0.3731], ["Si", 0.2045, 0.3455, 0.1926], ["O", 0.556, 0.7275, 0.8193], ["O", 0.5776, 0.9021, 0.2067], ["O", 0.5378, 0.0603, 0.3663], ["O", 0.8626, 0.5989, 0.1438], ["O", 0.1867, 0.8989, 0.071], ["Al", 0.6995, 0.5817, 0.594], ["Si", 0.523, 0.0636, 0.7704], ["O", 0.7165, 0.8979, 0.7921], ["O", 0.0969, 0.031, 0.7242], ["Si", 0.2044, 0.1655, 0.3496], ["Si", 0.301, 0.2964, 0.5385], ["Si", 0.6034, 0.8511, 0.8506], ["O", 0.8719, 0.2533, 0.5171], ["Al", 0.8837, 0.4016, 0.5016], ["Al", 0.3548, 0.5485, 0.1389], ["Si", 0.5135, 0.5957, 0.7858], ["O", 0.493, 0.3011, 0.7188], ["O", 0.0312, 0.9948, 0.2019], ["O", 0.0022, 0.5199, 0.7338], ["O", 0.3069, 0.0894, 0.3459], ["Al", 0.5183, 0.221, 0.5937], ["O", 0.0826, 0.3927, 0.2441], ["O", 0.4384, 0.1399, 0.8609], ["Si", 0.9213, 0.2827, 0.9958], ["Al", 0.7615, 0.0228, 0.7316], ["O", 0.6521, 0.1202, 0.8019], ["O", 0.8898, 0.0713, 0.7726], ["O", 0.3123, 0.9548, 0.9041], ["O", 0.5214, 0.5332, 0.9076], ["Al", 0.1431, 0.1921, 0.9934], ["Al", 0.9295, 0.6616, 0.0294], ["O", 0.626, 0.6101, 0.4737], ["Si", 0.2519, 0.4129, 0.9408], ["Si", 0.9792, 0.9771, 0.7784], ["N", 0.3771, 0.5898, 0.7498], ["O", 0.9685, 0.367, 0.8971], ["O", 0.5957, 0.5438, 0.6933], ["O", 0.9011, 0.3543, 0.1196], ["O", 0.1854, 0.3418, 0.0484], ["O", 0.124, 0.6128, 0.3531], ["Si", 0.7633, 0.1773, 0.5394], ["O", 0.6797, 0.5409, 0.2662], ["Si", 0.2771, 0.8434, 0.9816], ["Al", 0.4897, 0.9105, 0.0861], ["N", 0.3084, 0.4269, 0.2342], ["O", 0.3486, 0.3336, 0.897], ["O", 0.9896, 0.8062, 0.0873], ["O", 0.9434, 0.8624, 0.7065], ["O", 0.1906, 0.5929, 0.6232], ["Si", 0.9038, 0.8691, 0.9977], ["O", 0.7852, 0.473, 0.5633], ["Al", 0.0527, 0.4902, 0.3669], ["Al", 0.2697, 0.6055, 0.8631], ["O", 0.5049, 0.4397, 0.3558], ["Si", 0.0869, 0.8775, 0.1611], ["N", 0.246, 0.2064, 0.6318], ["Si", 0.3625, 0.0679, 0.9714], ["O", 0.8129, 0.9298, 0.0785], ["O", 0.2301, 0.7387, 0.9045], ["O", 0.6954, 0.9101, 0.3883], ["O", 0.5018, 0.0818, 0.6417], ["Si", 0.4156, 0.7246, 0.4149], ["O", 0.2673, 0.6548, 0.18], ["O", 0.8563, 0.7491, 0.9449], ["Si", 0.0399, 0.483, 0.8595], ["O", 0.8028, 0.2288, 0.9607], ["O", 0.225, 0.285, 0.4248], ["O", 0.3836, 0.816, 0.0514], ["O", 0.4833, 0.6484, 0.3184], ["Si", 0.0582, 0.5731, 0.619], ["O", 0.4566, 0.253, 0.242], ["O", 0.005, 0.189, 0.0264], ["Al", 0.4379, 0.157, 0.3504], ["O", 0.3093, 0.5323, 0.9943], ["O", 0.1232, 0.8062, 0.2642], ["Si", 0.5686, 0.4592, 0.0065], ["O", 0.8699, 0.844, 0.5018], ["O", 0.1846, 0.213, 0.2209], ["O", 0.9468, 0.1982, 0.2663], ["Si", 0.1658, 0.1523, 0.7264], ["O", 0.9155, 0.4137, 0.347], ["O", 0.6835, 0.7098, 0.1328], ["Si", 0.205, 0.7063, 0.2911], ["N", 0.5696, 0.3213, 0.9389], ["O", 0.9988, 0.685, 0.5841], ["N", 0.7642, 0.042, 0.5733]]}, "run_times": ["r²SCAN and HSE06 on the channel's crystal in our DFT code (4 atoms): 11 s on 16 vCPUs (Intel Xeon).", "melt, quench and vibrations of the glass with PET-MAD, 6 runs (119 atoms): 1,341 to 2,160 s each on 4 vCPUs (AMD EPYC, Intel Xeon).", "r²SCAN relaxation of the glass in our DFT code, 6 runs (119 atoms): 107 to 405 s each on 16 vCPUs (AMD EPYC, Intel Xeon).", "levels of the glass in our DFT code, once with HSE06 and twice with dielectric-dependent PBE0, 6 runs (119 atoms): 224 to 442 s each on 16 vCPUs (AMD EPYC, Intel Xeon).", "melt and quench of the insulator on the channel with PET-MAD, 10 runs (303 atoms): 1,388 to 3,026 s each on 16 vCPUs (AMD EPYC).", "r²SCAN relaxation of the stack in our DFT code, 10 runs (393 atoms): 323 to 1,605 s each on 16 vCPUs (Intel Xeon)."]}